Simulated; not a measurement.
{"formula": "Pb2MgTeO8", "space_group": "Cmmm", "property": "band gap", "method": {"name": "HSE06, without phonons or spin–orbit coupling, but for the values that name the coupling", "program": "dft", "known_error": "In our tests on 150 semiconductors to which it gave 1 to 4 eV, HSE06 missed the measured gap by 0.3 eV on average, and was up to about 1 eV too narrow in ionic ones."}, "notes": ["The change that spin–orbit coupling makes to the gap is from HSE06 made self-consistent with it."], "values": {"band_gap_eV": 1.47, "gap_type": "direct", "valence_top_at": "Γ", "conduction_bottom_at": "Γ", "least_direct_gap_eV": 1.47, "band_gap_with_spin_orbit_eV": 1.5, "least_direct_gap_with_spin_orbit_eV": 1.5}, "structure": {"cell": {"a": 6.782, "b": 6.861, "c": 6.514}, "sites": [["Pb", "4k", 0, 0, 0.2442], ["Mg", "2b", 0.5, 0, 0], ["Te", "2c", 0.5, 0, 0.5], ["O", "4g", 0.204, 0, 0], ["O", "4h", 0.21, 0, 0.5], ["O", "8n", 0, 0.3186, 0.275]], "relaxed_in": "r²SCAN", "starting_structure": "a calculated one from the Alexandria database"}, "ground_state": {"method": "r²SCAN", "program": "dft", "energy_above_hull_meV_per_atom": 32, "band_gap_eV": 0.47, "band_gap_with_spin_orbit_eV": 0.5, "magnetic_order": "none"}, "notes_on_the_results": {"notes": ["The coupling changes the ground state's gap by at most a third, and on average narrows its direct gaps by under a third of the least one, so the bands are taken not to be inverted by it."]}, "run_times": {"this_property": ["HSE06 single point with band energies (12 atoms, 108 k-points, bands at 3 k-points): 27 s on 16 vCPUs (Intel Xeon).", "HSE06+SOC single point (12 atoms, 108 k-points): 3.3 min on 16 vCPUs (Intel Xeon).", "Together these used 60 vCPU-minutes."]}}